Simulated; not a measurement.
{"formula": "HfTiSi2", "space_group": "Pmn2_1", "property": "electric field gradients and quadrupole couplings", "method": {"name": "r²SCAN", "program": "dft", "known_error": "In our tests on 74 crystals, 83 quadrupole couplings of various elements lay typically 10% from the measured ones, and within 25% four times in five, though small ones can be far off."}, "notes": ["The gradients are for atoms at rest. Vzz is the tensor's principal value of largest size. A coupling is the size of eQVzz/h, for the isotope's tabulated quadrupole moment Q (Stone, IAEA, INDC(NDS)-0833, 2021). A site's number counts its element's sites in the structure's order.", "Spin–orbit coupling is left out, which can move the gradients at and beside Hf. In our tests it moved some heavy elements' by next to nothing, and Bi's in Bi₂Se₃ by over half."], "caution": "Some of these results are doubtful; see the notes after them.", "structure": {"cell": {"a": 3.7, "b": 6.686, "c": 5.124}, "sites": [["Hf", "2a", 0, 0.0751, 0], ["Ti", "2a", 0, 0.5748, 0.2468], ["Si", "2a", 0, 0.22, 0.5146], ["Si", "2a", 0, 0.6927, 0.732]], "relaxed_in": "r²SCAN", "starting_structure": "a calculated one from the Open Quantum Materials Database"}, "values": {"sites": {"Hf": {"Vzz_1e21_V_per_m2": -6.74, "asymmetry": 0.16, "isotope": "177Hf", "quadrupole_coupling_size_MHz": 549, "highest_NQR_line_MHz": 117}, "Ti": {"Vzz_1e21_V_per_m2": -1.13, "asymmetry": 0.02, "Vzz_axis": "at 47° to its shortest bond (to Si)", "isotope": "49Ti", "quadrupole_coupling_size_MHz": 6.74, "highest_NQR_line_MHz": 1.44}, "Si1": {"Vzz_1e21_V_per_m2": -1.32, "asymmetry": 0.05}, "Si2": {"Vzz_1e21_V_per_m2": -1.65, "asymmetry": 0.61}}}, "ground_state": {"method": "r²SCAN", "program": "dft", "energy_above_hull_meV_per_atom": 11, "magnetic_order": "none"}, "notes_on_the_results": {"notes": ["Among the atoms of Ti, Vzz lies along 2 different directions.", "At Hf, Si1 and Si2, a coarser mesh of k-points may change the gradient by up to a quarter, or by 0.04 × 10²¹ V/m² where it is small."]}, "run_times": {"this_property": ["r²SCAN single point with electric field gradients, 2 runs (8 atoms): 20 s (1,456 k-points) and 34 s (2,904 k-points) on 16 vCPUs (AMD EPYC)."]}}